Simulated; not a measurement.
{"material": "amorphous Hf₃₈Zr₃₆Ta₂₆ oxide", "family": "amorphous high-κ oxides", "design": {"base": "Zr", "second": "Ta", "second_percent": 26, "third": "Hf", "third_percent": 38, "fourth": null, "fourth_percent": 0, "nitrogen": 0}, "nominal_atomic_percent": {"Hf": 12.14, "O": 68.05, "Ta": 8.31, "Zr": 11.5}, "method": "One cell of this glass, which learned potentials quenched from the melt and DFT then relaxed. One cell's values scatter about the glass's. Springs kept the hot anions from pairing. So fast a quench leaves more disorder than a real glass has, and the composition may really crystallise or unmix. VASP then calculated the cells in r²SCAN+rVV10 at one k-point, without spin. A cell counts as relaxed if no force is over 0.15 eV/Å. A learned potential proposes how the ions follow a strain or a field, and directions in which it slides are pinned. That can leave one cell's modulus a fifth too high. The moduli are Voigt's averages, an upper bound. Neighbours are counted within 1.32 times the cation's usual distance to its three nearest anions, and their means are over the cations. The mean bond length averages each kind of bond's median. The formation energy is from the elements' crystals and molecules, whose runs had their own cutoff and k-meshes, with no correction. The electrons' responses are plain r²SCAN's. The spectrum is of independent electrons on a finer mesh, with the empty bands raised by HSE06's shift. Tauc's line is fitted where α is 30,000 to 200,000 per cm, and no gap is given where it ends well below the cells' lowest transitions. The index is at 633 nm, from ε∞ in a finite field, with that spectrum's dispersion.", "check_against_measurements": {"summary": "Against measurements on dense films and bulk glasses of oxides and oxynitrides, this method's mean error, and its root-mean-square error in a change, were: density 1% low and 5% (45 cases); Young's modulus 18% low and 21% (29 cases); index 1% high and 3% (34 cases); dielectric constant κ 3% low and 37% (76 cases); Tauc gap 13% low and 23% (31 cases, and 1 with no value). Over amorphous materials of all sorts, they were 1% high and 2% for 50 bond lengths, and 1% high and 13% for 53 coordination numbers. No formation energy or thermal conductivity was compared.", "properties": {"density": {"bar": "met", "least_change_taken_as_resolved": "12%"}, "Young's modulus": {"bar": "missed, with an error in a change of 21% (23% among films), against a bar of 11% and 64% for predicting no change", "least_change_taken_as_resolved": "26%"}, "refractive index": {"bar": "missed, with an error in a change of 4.1% among films, against a bar of 3.5% and 19% for predicting no change", "least_change_taken_as_resolved": "7%"}, "dielectric constant κ": {"bar": "missed, with an error in a change of 37% (45% among films), against a bar of 15% and 90% for predicting no change", "least_change_taken_as_resolved": "57%"}, "Tauc gap": {"bar": "missed, with an error in a change of 23%, against a bar of 9% and 39% for predicting no change", "least_change_taken_as_resolved": "26%"}, "mean bond length": {"bar": "missed, with an error in a change of 2.7% among films, against a bar of 2% and 22% for predicting no change", "least_change_taken_as_resolved": "4%"}, "mean coordination number": {"bar": "missed, with an error in a change of 13% (15% among films), against a bar of 10% and 69% for predicting no change", "least_change_taken_as_resolved": "17%"}}}, "known_limit": "In the comparison with measurements, five of nine films with much La or Zr had a calculated κ of 1.6 to 1.8 times the measured one, though two of LaLuO₃ had a third too little. So a rise in κ that comes from adding either may not be real.", "atoms_in_the_cell": {"Hf": 12, "O": 66, "Ta": 8, "Zr": 11}, "density_g_per_cm3": 8.011, "youngs_modulus_gpa": 135.463, "mean_coordination": 6.355, "mean_bond_length_angstrom": 2.089, "formation_energy_ev_per_atom": -3.518, "static_dielectric_constant": 23.732, "refractive_index": 2.186, "tauc_gap_ev": 4.688, "bulk_modulus_gpa": 122.8, "shear_modulus_gpa": 51.462, "electronic_dielectric_constant": 4.611, "hse06_gap_between_levels_at_gamma_ev": 4.429, "failures": [], "structure_from_the_learned_potential": {"cubic_cell_side_angstrom": 10.545, "positions_angstrom": {"Hf": [[2.886, 5.071, 1.01], [1.784, 3.888, 5.931], [2.233, 9.347, 3.137], [7.365, 4.166, 8.73], [0.237, 6.823, 1.972], [7.653, 6.779, 3.615], [3.801, 2.988, 9.13], [8.393, 6.74, 6.821], [2.545, 0.238, 6.449], [3.918, 6.044, 3.844], [6.205, 4.275, 1.304], [6.218, 1.03, 10.343]], "O": [[0.5, 8.849, 2.203], [5.517, 1.937, 8.492], [10.05, 5.744, 3.447], [5.271, 4.469, 8.813], [0.658, 0.788, 0.66], [5.617, 10.182, 1.312], [3.34, 6.965, 0.059], [10.161, 0.208, 8.75], [7.841, 5.461, 5.324], [7.667, 0.87, 1.462], [3.333, 4.04, 7.254], [10.198, 8.136, 7.238], [6.922, 2.937, 10.471], [1.567, 0.694, 3.302], [0.524, 0.337, 6.23], [3.001, 9.636, 1.311], [8.255, 2.326, 8.026], [10.046, 3.413, 9.756], [0.661, 5.614, 6.017], [8.549, 2.938, 4.807], [7.523, 4.857, 2.946], [6.928, 10.387, 8.861], [9.196, 10.543, 3.643], [6.171, 1.761, 5.013], [0.724, 3.036, 4.359], [2.812, 2.007, 5.481], [2.091, 3.229, 1.849], [0.993, 8.499, 4.839], [4.683, 5.486, 2.096], [9.176, 5.295, 8.128], [2.189, 6.396, 2.557], [1.631, 6.613, 8.229], [4.365, 3.791, 0.448], [0.541, 5.011, 0.917], [4.174, 1.434, 3.002], [5.761, 6.987, 4.503], [6.032, 7.951, 10.059], [2.423, 8.803, 7.2], [8.513, 0.367, 6.414], [8.179, 8.033, 8.73], [7.474, 5.393, 0.013], [5.144, 4.696, 4.976], [0.503, 2.887, 7.191], [3.421, 9.87, 4.872], [1.975, 2.194, 9.866], [5.261, 10.076, 6.91], [2.231, 4.57, 9.697], [6.458, 9.753, 4.089], [9.824, 2.448, 1.933], [4.551, 7.295, 7.851], [3.156, 6.644, 5.699], [4.251, 1.336, 10.53], [6.458, 7.449, 1.916], [2.883, 4.231, 4.157], [6.541, 3.568, 6.722], [6.803, 5.938, 7.755], [4.111, 9.338, 9.446], [6.281, 2.914, 2.833], [9.039, 9.364, 0.18], [1.407, 8.975, 9.579], [8.754, 7.848, 4.994], [6.816, 8.198, 6.617], [4.003, 8.143, 3.182], [3.006, 0.954, 8.175], [10.155, 7.076, 10.253], [8.842, 7.434, 2.058]], "Ta": [[6.792, 3.698, 4.701], [0.639, 2.781, 0.554], [3.027, 7.834, 8.917], [1.437, 7.312, 6.278], [6.114, 8.76, 8.274], [10.036, 8.854, 9.175], [9.848, 1.471, 7.412], [2.622, 2.258, 3.534]], "Zr": [[5.179, 8.817, 5.135], [6.167, 0.845, 2.987], [4.752, 8.4, 1.184], [9.711, 3.788, 3.478], [7.825, 7.366, 0.304], [9.574, 0.158, 1.731], [9.666, 9.611, 5.236], [0.287, 5.292, 9.335], [4.986, 5.292, 7.002], [6.584, 1.322, 6.956], [2.573, 0.254, 10.171]]}}, "structure_relaxed_by_dft": {"cubic_cell_side_angstrom": 10.54, "positions_angstrom": {"Hf": [[2.895, 5.066, 0.988], [1.792, 3.907, 5.923], [2.229, 9.361, 3.137], [7.345, 4.159, 8.736], [0.245, 6.81, 1.955], [7.652, 6.78, 3.617], [3.798, 2.981, 9.113], [8.387, 6.73, 6.813], [2.558, 0.238, 6.461], [3.92, 6.041, 3.831], [6.202, 4.279, 1.301], [6.233, 1.02, 10.345]], "O": [[0.504, 8.84, 2.194], [5.535, 1.953, 8.498], [10.045, 5.741, 3.443], [5.268, 4.473, 8.812], [0.661, 0.774, 0.657], [5.624, 10.161, 1.307], [3.342, 6.964, 0.056], [10.15, 0.215, 8.767], [7.822, 5.465, 5.32], [7.669, 0.865, 1.468], [3.352, 4.03, 7.234], [10.192, 8.145, 7.231], [6.915, 2.935, 10.474], [1.536, 0.704, 3.285], [0.528, 0.345, 6.25], [3.005, 9.625, 1.315], [8.244, 2.333, 8.036], [10.063, 3.385, 9.728], [0.627, 5.609, 6.028], [8.557, 2.954, 4.831], [7.521, 4.845, 2.952], [6.92, 10.378, 8.854], [9.171, 10.53, 3.653], [6.184, 1.759, 5.006], [0.726, 3.051, 4.362], [2.79, 2.003, 5.479], [2.09, 3.237, 1.853], [0.979, 8.499, 4.824], [4.687, 5.505, 2.075], [9.156, 5.282, 8.126], [2.186, 6.373, 2.544], [1.629, 6.613, 8.212], [4.361, 3.784, 0.445], [0.533, 4.994, 0.895], [4.167, 1.408, 3.016], [5.755, 6.976, 4.512], [6.019, 7.931, 10.055], [2.423, 8.792, 7.179], [8.516, 0.391, 6.428], [8.18, 8.032, 8.726], [7.469, 5.391, 0.02], [5.143, 4.693, 4.953], [0.517, 2.913, 7.187], [3.413, 9.873, 4.866], [1.996, 2.202, 9.893], [5.243, 10.073, 6.909], [2.244, 4.583, 9.669], [6.447, 9.733, 4.087], [9.822, 2.426, 1.939], [4.548, 7.308, 7.832], [3.136, 6.633, 5.678], [4.267, 1.328, 10.526], [6.466, 7.446, 1.93], [2.887, 4.223, 4.149], [6.533, 3.572, 6.712], [6.796, 5.947, 7.76], [4.11, 9.338, 9.432], [6.255, 2.911, 2.822], [9.026, 9.348, 0.189], [1.419, 8.98, 9.56], [8.747, 7.847, 4.996], [6.82, 8.198, 6.607], [3.985, 8.128, 3.19], [3.009, 0.984, 8.178], [10.173, 7.074, 10.241], [8.848, 7.419, 2.058]], "Ta": [[6.785, 3.692, 4.691], [0.637, 2.772, 0.567], [3.016, 7.839, 8.915], [1.421, 7.311, 6.262], [6.107, 8.74, 8.271], [10.026, 8.855, 9.171], [9.852, 1.498, 7.431], [2.617, 2.26, 3.534]], "Zr": [[5.165, 8.807, 5.139], [6.172, 0.839, 2.987], [4.748, 8.383, 1.194], [9.701, 3.787, 3.475], [7.822, 7.366, 0.311], [9.584, 0.139, 1.746], [9.654, 9.616, 5.257], [0.29, 5.28, 9.305], [5.001, 5.293, 6.987], [6.583, 1.318, 6.959], [2.581, 0.262, 10.18]]}}, "run_times": ["melt and quench on the learned potential PET-MAD-S 1.6 (with VASP's single points, to correct its pressure), 6 runs (97 to 100 atoms): 5,055 to 9,411 s each on 4 vCPUs (AMD EPYC).", "r²SCAN+rVV10 relaxation in VASP, 6 runs (97 to 100 atoms): 232 to 2,013 s each on 16 vCPUs (AMD EPYC, Intel Xeon).", "r²SCAN response to a field in VASP, 4 runs (97 to 100 atoms): 1,619 to 1,820 s each on 16 vCPUs (AMD EPYC).", "r²SCAN+rVV10 force constants in VASP, 4 runs (97 to 100 atoms): 582 to 664 s each on 16 vCPUs (AMD EPYC, Intel Xeon).", "r²SCAN+rVV10 elastic constants in VASP, 6 runs (97 to 100 atoms): 553 to 1,333 s each on 16 vCPUs (AMD EPYC).", "HSE06 levels in VASP, 4 runs (97 to 100 atoms): 284 to 417 s each on 16 vCPUs (AMD EPYC).", "r²SCAN optical spectrum in VASP, 4 runs (97 to 100 atoms): 397 to 1,134 s each on 16 vCPUs (AMD EPYC)."]}